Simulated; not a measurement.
{"formula": "BiSn4Te3", "space_group": "I4/mmm", "property": "plasma frequency and Fermi velocity", "method": {"name": "r²SCAN+rVV10", "program": "The DFT code and BoltzTraP2 26.3.1", "known_error": "In our tests on 28 metals, its plasma frequencies missed the measured ones by 13% in the median and were mostly too high, most of all in the magnets Fe and FeSn, at 1.7 and 2.6 times the measured."}, "notes": ["BoltzTraP2 interpolated the bands from 1352 irreducible k-points. The sums over the Fermi surface are at 300 K, without spin–orbit coupling. The plasma frequency is Drude's, unscreened. All electrons are taken to have one mean free path λ, which isn't calculated. Correlations that make electrons heavier are left out."], "values": {"plasma_frequency_eV": 3.98, "rms_fermi_velocity_1e5_m_per_s": 6.46, "resistivity_times_mean_free_path_1e-16_ohm_m2": 22.2, "lowest_plasma_frequency_eV": 3.26, "highest_plasma_frequency_eV": 4.3, "resistivity_times_mean_free_path_along_best_axis_1e-16_ohm_m2": 18.9, "resistivity_times_mean_free_path_along_worst_axis_1e-16_ohm_m2": 34.2}, "structure": {"cell": {"a": 6.286, "c": 12.69}, "sites": [["Bi", "2a", 0, 0, 0], ["Sn", "4c", 0, 0.5, 0], ["Sn", "4e", 0, 0, 0.2488], ["Te", "2b", 0, 0, 0.5], ["Te", "4d", 0, 0.5, 0.25]], "relaxed_in": "r²SCAN+rVV10", "starting_structure": "a calculated one from the Alexandria database"}, "ground_state": {"method": "r²SCAN+rVV10", "program": "dft", "energy_above_hull_meV_per_atom": 40, "magnetic_order": "none"}, "notes_on_the_results": {"notes": ["The plasma frequency is 4.30 eV in the ab plane and 3.26 along c, with a root mean square of 3.98. On their own k-mesh, these sums have 0.46 states per eV and atom at the Fermi level.", "The resistivity times λ is 18.9 × 10⁻¹⁶ Ω m² in the ab plane and 34.2 along c, with a harmonic mean of 22.2.", "The remaining notes are on the crystal's structure and ground state.", "The crystal's relaxation began in space group Pmmn with 16 atoms in the primitive cell, and ended within 0.03 Å of the higher symmetry of space group I4/mmm."]}, "run_times": {"this_property": ["r²SCAN+rVV10 single point with band energies (8 atoms, 200 k-points, bands at 38 k-points): 38 s on 4 vCPUs (Intel Xeon).", "r²SCAN+rVV10 single point with band energies, 8 runs (8 atoms, 200 k-points): from 8 s (bands at 89 k-points) to 54 s (bands at 1,352 k-points) on 16 vCPUs, summing to 3.5 min.", "BoltzTraP2, band interpolation and Boltzmann transport, 5 runs (8 atoms, 4 bands): from 5 s (38 irreducible k-points) to 16 s (1,352 irreducible k-points) on 4 vCPUs (AMD EPYC), summing to 44 s.", "Together these used 62 vCPU-minutes."]}}